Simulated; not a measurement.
{"formula": "La3Ag4Au4", "space_group": "Immm", "property": "electric field gradients and quadrupole couplings", "method": {"name": "r²SCAN", "program": "dft", "known_error": "These runs use's own PAW data, which differ from the ground state's."}, "notes": ["The gradients are for atoms at rest. Vzz is the tensor's principal value of largest size. A coupling is the size of eQVzz/h, for the isotope's tabulated quadrupole moment Q (Stone, IAEA, INDC(NDS)-0833, 2021). A site's number counts its element's sites in the structure's order.", "Spin–orbit coupling is left out, which can move the gradients at and beside Au. In our tests it moved some heavy elements' by next to nothing, and Bi's in Bi₂Se₃ by over half."], "caution": "Some of these results are doubtful; see the notes after them.", "values": {"sites": {"La1": {"Vzz_1e21_V_per_m2": -2.95, "asymmetry": 0.54, "isotope": "139La", "quadrupole_coupling_size_MHz": 14.7, "highest_NQR_line_MHz": 3.06}, "La2": {"Vzz_1e21_V_per_m2": -3.16, "asymmetry": 0.44, "isotope": "139La", "quadrupole_coupling_size_MHz": 15.7, "highest_NQR_line_MHz": 3.3}, "Ag1": {"Vzz_1e21_V_per_m2": 1.29, "asymmetry": 0.1}, "Ag2": {"Vzz_1e21_V_per_m2": 13.4, "asymmetry": 0.51}, "Au1": {"Vzz_1e21_V_per_m2": 31.3, "asymmetry": 0.93, "Vzz_axis": "along a", "isotope": "197Au", "quadrupole_coupling_size_MHz": 414, "highest_NQR_line_MHz": 235}, "Au2": {"Vzz_1e21_V_per_m2": -23.3, "asymmetry": 0.46, "Vzz_axis": "along c (towards a neighbouring Ag)", "isotope": "197Au", "quadrupole_coupling_size_MHz": 308, "highest_NQR_line_MHz": 160}}}, "structure": {"cell": {"a": 3.833, "b": 4.442, "c": 30.377}, "sites": [["La", "2a", 0, 0, 0], ["La", "4j", 0.5, 0, 0.3553], ["Ag", "4i", 0, 0, 0.255], ["Ag", "4j", 0.5, 0, 0.0968], ["Au", "4i", 0, 0, 0.454], ["Au", "4j", 0.5, 0, 0.1868]], "relaxed_in": "r²SCAN", "starting_structure": "a calculated one from the Alexandria database"}, "ground_state": {"method": "r²SCAN", "program": "dft", "energy_above_hull_meV_per_atom": 36, "magnetic_order": "none"}, "notes_on_the_results": {"notes": ["By Löwdin's projections in the DFT code, Au1's d orbitals hold 9.66 electrons, and dxy + dx²−y² − (dxz + dyz)/2 − dz² is −0.02, with z along the axis of Vzz; Au2's d orbitals hold 9.66 electrons, and dxy + dx²−y² − (dxz + dyz)/2 − dz² is −0.02, with z along the axis of Vzz. These counts move charge from anions to cations, so they compare only between sites with like neighbours, and to about 0.03 electron. A positive imbalance makes Vzz more positive, but uneven p orbitals, which aren't counted, often outweigh it.", "The gradient at Au1 and Au2 is less sure than the known error says. Those of linear gold(I) were 11 to 38% too small, and those of square-planar gold(III) up to 1.9 mm/s off, most of all where the measured one is near zero.", "At La1, La2, Ag1 and Ag2, a coarser mesh of k-points may change the gradient by up to a quarter, or by 0.04 × 10²¹ V/m² where it is small.", "Where the asymmetry is near 1, Vzz's sign and axis say little."]}, "run_times": {"this_property": ["r²SCAN single point with electric field gradients (11 atoms, 784 k-points): 1.9 min on 4 vCPUs (Intel Xeon).", "r²SCAN single point with electric field gradients on a coarser k-mesh as a check (11 atoms, 400 k-points): 32 s on 4 vCPUs (Intel Xeon).", "r²SCAN single point (11 atoms, 400 k-points): 25 s on 16 vCPUs (Intel Xeon).", "Together these used 17 vCPU-minutes."]}}